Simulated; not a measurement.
{"formula": "Bi(N3)3", "space_group": "P-1", "property": "one free layer's structure and bands, and the energy to peel it off the crystal", "method": {"name": "r²SCAN+rVV10, with HSE06 for the gap that is marked so", "program": "dft", "known_error": "In our tests its exfoliation energies lay within the wide scatter of measurements for three crystals and 35% under the one measurement for a fourth, the gaps of 11 monolayers were on average a fifth narrower than tunnelling spectra give on a substrate (which itself narrows them), and the ionisation energies of three dichalcogenides were within 0.15 eV of the usual values on a substrate, so that with the narrow gaps their affinities came out 0.4 to 0.6 eV too large, while wide-gap BN's ionisation energy was 1.5 eV too small. Those tests were all without HSE06."}, "notes": ["The layer's other figures leave out spin–orbit coupling.", "The layer was relaxed with about 14 Å of vacuum between its images, keeping its symmetry, and wasn't tested for distortions or unstable vibrations.", "The space group and the ground state are the bulk crystal's, as are the sizes of the errors in the later notes, though their warnings about the method hold for the layer too.", "The remaining notes are on the crystal's structure and ground state.", "r²SCAN makes azides too stable beside N₂. So an azide can seem stable though the real one would release energy by giving off N₂.", "Without spin–orbit coupling, the gap in r²SCAN+rVV10 of a compound of Pb, Bi or Po can be far wider than the real one, as it is in PbTe and Bi₂Te₃.", "With spin–orbit coupling a gap in r²SCAN+rVV10 is usually too narrow, so it needn't be nearer the real one than the gap without."], "caution": "Some of these results are doubtful; see the notes after them.", "structure": {"free_layer": {"layer_group_in_its_standard_setting": "p-3", "cell": {"a": 6.917, "b": 6.917, "gamma": 120.0}, "columns": ["element", "x", "y", "height_Å"], "atoms": [["Bi", 0.6667, 0.3333, -0.657], ["Bi", 0.3333, 0.6667, 0.657], ["N", 0.0313, 0.7537, -2.394], ["N", 0.2463, 0.2776, -2.394], ["N", 0.7224, 0.9687, -2.394], ["N", 0.1637, 0.3381, -1.647], ["N", 0.1744, 0.8363, -1.647], ["N", 0.6619, 0.8256, -1.647], ["N", 0.0803, 0.4047, -0.836], ["N", 0.3244, 0.9197, -0.836], ["N", 0.5953, 0.6755, -0.836], ["N", 0.4047, 0.3245, 0.836], ["N", 0.6756, 0.0803, 0.836], ["N", 0.9197, 0.5952, 0.836], ["N", 0.3381, 0.1744, 1.647], ["N", 0.8256, 0.1637, 1.647], ["N", 0.8363, 0.6619, 1.647], ["N", 0.2776, 0.0313, 2.394], ["N", 0.7537, 0.7224, 2.394], ["N", 0.9687, 0.2463, 2.394]], "relaxed_in": "r²SCAN+rVV10"}, "bulk_crystal": {"cell": {"a": 6.397, "b": 6.746, "c": 6.794, "alpha": 79.99, "beta": 68.96, "gamma": 82.74}, "sites": [["Bi", "2i", 0.1884, 0.4156, 0.197], ["N", "2i", 0.1199, 0.6728, 0.4263], ["N", "2i", 0.1373, 0.3875, 0.8542], ["N", "2i", 0.192, 0.8359, 0.3539], ["N", "2i", 0.1857, 0.9131, 0.7898], ["N", "2i", 0.2655, 0.9895, 0.2849], ["N", "2i", 0.2759, 0.3389, 0.6922], ["N", "2i", 0.2883, 0.8006, 0.8706], ["N", "2i", 0.3942, 0.6772, 0.9571], ["N", "2i", 0.4006, 0.295, 0.535]], "relaxed_in": "r²SCAN+rVV10", "starting_structure": "a measured one from the Crystallography Open Database"}}, "values": {"exfoliation_energy_meV_per_Å2": null, "exfoliation_energy_without_relaxing_the_layer_meV_per_Å2": 30.8, "layer_band_gap_eV": null, "layer_spacing_in_the_crystal_Å": 6.63, "shortest_contact_between_layers_Å": 2.85}, "ground_state": {"method": "r²SCAN+rVV10", "program": "dft", "energy_above_hull_meV_per_atom": 567, "magnetic_order": "none"}, "notes_on_the_results": {"notes": ["The state of the free layer is in doubt, since its cell was still changing at our limit on its steps. So the relaxed layer's figures are unreliable, and none is given as a value. Its structure is given as its runs left it.", "The layer changes its shape when it's freed, with atoms moving by up to 1.5 Å.", "Where the edges lie is less sure than the gap, since other valleys may come close.", "In HSE06, by the DFT code, at the same positions and without spin–orbit coupling, the layer's gap is 3.77 eV, direct or nearly so. The crystal's gap in HSE06 is 2.99 eV.", "In the DFT code's r²SCAN+rVV10, the layer's gap is 2.33 eV with spin–orbit coupling and 3.17 eV without.", "The shortest contact between the crystal's layers is Bi–N, which may be partly a chemical bond, unlike those in the van der Waals crystals of our tests."]}, "run_times": {"this_property": ["r²SCAN+rVV10 single point, 6 runs (20 atoms): from 4 s (4×4×4 k-mesh) to 10 s (16 k-points, cell with vacuum) on 16 vCPUs (AMD EPYC), summing to 43 s.", "r²SCAN+rVV10 single point, 2 runs (20 atoms, cell with vacuum): 13 s (9 k-points) and 15 s (16 k-points) on 4 vCPUs (AMD EPYC).", "r²SCAN+rVV10 relaxation in a fixed cell, 12 runs (20 atoms, 16 k-points, cell with vacuum): from 12 s (9 steps) to 25 s (13 steps) on 16 vCPUs, summing to 3.6 min.", "r²SCAN+rVV10 single point with band energies, 4 runs (20 atoms, cell with vacuum): from 6 s (16 k-points, bands at 6 k-points) to 15 s (12 k-points, bands at 38 k-points) on 16 vCPUs (AMD EPYC), summing to 40 s.", "HSE06 single point with band energies, 2 runs (20 atoms): 19 s (36 k-points, bands at 2 k-points) and 21 s (9 k-points, bands at 1 k-point, cell with vacuum) on 16 vCPUs (AMD EPYC).", "r²SCAN+rVV10+SOC single point with band energies, 2 runs (20 atoms, 9 k-points, cell with vacuum): 10 s (bands at 9 k-points) and 15 s (with a search for the band edges over many further k-points) on 16 vCPUs (AMD EPYC).", "Together these used 98 vCPU-minutes."]}}